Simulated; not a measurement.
{"series": "water at one passivated site (at H123, a dangling bond on Si, backed by two O and one Si) in a stack of SiO₂ on Si(110), by the passivant", "what_changes": "the passivant", "about": "These values are gathered from the members' own records, and the series may have further members that aren't given here. A pair of members is compared in the methods that have both. The methods disagree on it if two put it in opposite orders, each by more than any stated margin, and it's otherwise too close to tell if one is within that margin. Signs are counted likewise. A percentage is null where the mean size is within the margin. Agreement between methods doesn't show that they're right.", "quantities": [{"quantity": "the barrier from the start, in eV", "methods_and_checks": [{"for": ["Cl", "F"], "about": "Plane-wave PAW DFT, with waves that fade out about a cutoff of 510 eV and end at 561, the one k-point (¼, ¼, ¼) and 0.01 eV of Gaussian smearing. A learned potential proposed each route, and r²SCAN and HSE06 each relaxed its ends and its elastic band, unless a member's note says otherwise. The other hybrids are single points on HSE06's path, and the other functionals on r²SCAN's. Each member has its own lowest route, so the partner atoms can differ, as well as what the series changes. A route has a start and an end. Each is this route's own local minimum, with the reactants or the products side by side, and their lowest form can lie well under it. A site alone was relaxed once from the clean stack's structure, with no search for lower forms. Against 10 measured activation energies of H₂'s reaction with dangling bonds and of the H's loss, with zero-point terms, HSE06 was 0.35 eV off on average (16% of their size). That missed our marks, but beat predicting no change between like cases. The others' mean misses were: HISS 0.36 eV (17%), r²SCAN 0.39 eV (18%). At the Si and Ge of a channel, its barriers counted from H₂ in the gas were on average 0.33 eV too low (21%), and its energies to free an H atom 0.48 eV too high (18%). Some of the measured barriers count from H₂ dissolved in the oxide, which could move that first error by 0.1 eV (6%) either way. Those are all in Si, SiGe, SiC or SiO₂, and no other material's, passivant's or step's energy was checked."}, {"for": ["H"], "about": "Plane-wave PAW DFT, with waves that fade out about a cutoff of 510 eV and end at 561, the one k-point (¼, ¼, ¼) and 0.01 eV of Gaussian smearing. A learned potential proposed each route, and r²SCAN and HSE06 each relaxed its ends and its elastic band, unless a member's note says otherwise. The other hybrids are single points on HSE06's path, and the other functionals on r²SCAN's. Each member has its own lowest route, so the partner atoms can differ, as well as what the series changes. A route has a start and an end. Each is this route's own local minimum, with the reactants or the products side by side, and their lowest form can lie well under it. Against 10 measured activation energies of H₂'s reaction with dangling bonds and of the H's loss, with zero-point terms, HSE06 was 0.35 eV off on average (16% of their size). That missed our marks, but beat predicting no change between like cases. The others' mean misses were: HISS 0.36 eV (17%), r²SCAN 0.39 eV (18%). At the Si and Ge of a channel, its barriers counted from H₂ in the gas were on average 0.33 eV too low (21%), and its energies to free an H atom 0.48 eV too high (18%). Some of the measured barriers count from H₂ dissolved in the oxide, which could move that first error by 0.1 eV (6%) either way. Those are all in Si, SiGe, SiC or SiO₂, and no other material's, passivant's or step's energy was checked."}], "members": [{"member": "Cl", "note": "In HSE06 and r²SCAN the top still has the start's bonds unstretched. They change between other images, where a top of their own wasn't climbed, and could be higher.", "HSE06": 1.1, "HISS": 1.21, "r²SCAN": 1.09, "r²SCAN+rVV10": 1.08, "RPBE": 0.92}, {"member": "F", "note": "In r²SCAN another route's end, with the products placed otherwise, lies 0.07 eV under this one's, so the barrier from there is that much higher."}, {"member": "H", "note": "In r²SCAN another route's end, with the products placed otherwise, lies 0.54 eV under this one's, so the barrier from there is that much higher.", "HSE06": 1.74, "HISS": 1.89, "r²SCAN": 1.66, "r²SCAN+rVV10": 1.65, "RPBE": 1.67}]}, {"quantity": "the reverse barrier, in eV", "methods_and_checks": [{"for": ["Cl", "F"], "about": "Plane-wave PAW DFT, with waves that fade out about a cutoff of 510 eV and end at 561, the one k-point (¼, ¼, ¼) and 0.01 eV of Gaussian smearing. A learned potential proposed each route, and r²SCAN and HSE06 each relaxed its ends and its elastic band, unless a member's note says otherwise. The other hybrids are single points on HSE06's path, and the other functionals on r²SCAN's. Each member has its own lowest route, so the partner atoms can differ, as well as what the series changes. A route has a start and an end. Each is this route's own local minimum, with the reactants or the products side by side, and their lowest form can lie well under it. A site alone was relaxed once from the clean stack's structure, with no search for lower forms. Against 10 measured activation energies of H₂'s reaction with dangling bonds and of the H's loss, with zero-point terms, HSE06 was 0.35 eV off on average (16% of their size). That missed our marks, but beat predicting no change between like cases. The others' mean misses were: HISS 0.36 eV (17%), r²SCAN 0.39 eV (18%). At the Si and Ge of a channel, its barriers counted from H₂ in the gas were on average 0.33 eV too low (21%), and its energies to free an H atom 0.48 eV too high (18%). Some of the measured barriers count from H₂ dissolved in the oxide, which could move that first error by 0.1 eV (6%) either way. Those are all in Si, SiGe, SiC or SiO₂, and no other material's, passivant's or step's energy was checked."}, {"for": ["H"], "about": "Plane-wave PAW DFT, with waves that fade out about a cutoff of 510 eV and end at 561, the one k-point (¼, ¼, ¼) and 0.01 eV of Gaussian smearing. A learned potential proposed each route, and r²SCAN and HSE06 each relaxed its ends and its elastic band, unless a member's note says otherwise. The other hybrids are single points on HSE06's path, and the other functionals on r²SCAN's. Each member has its own lowest route, so the partner atoms can differ, as well as what the series changes. A route has a start and an end. Each is this route's own local minimum, with the reactants or the products side by side, and their lowest form can lie well under it. Against 10 measured activation energies of H₂'s reaction with dangling bonds and of the H's loss, with zero-point terms, HSE06 was 0.35 eV off on average (16% of their size). That missed our marks, but beat predicting no change between like cases. The others' mean misses were: HISS 0.36 eV (17%), r²SCAN 0.39 eV (18%). At the Si and Ge of a channel, its barriers counted from H₂ in the gas were on average 0.33 eV too low (21%), and its energies to free an H atom 0.48 eV too high (18%). Some of the measured barriers count from H₂ dissolved in the oxide, which could move that first error by 0.1 eV (6%) either way. Those are all in Si, SiGe, SiC or SiO₂, and no other material's, passivant's or step's energy was checked."}], "members": [{"member": "Cl", "note": "In HSE06 and r²SCAN the top still has the start's bonds unstretched. They change between other images, where a top of their own wasn't climbed, and could be higher.", "HSE06": 1.1, "HISS": 1.22, "r²SCAN": 1.13, "r²SCAN+rVV10": 1.11, "RPBE": 1.02}, {"member": "F", "note": "In r²SCAN another route's end, with the products placed otherwise, lies 0.07 eV under this one's, so the barrier from there is that much higher.", "HSE06": 0.75, "HISS": 0.89, "r²SCAN": 0.73, "r²SCAN+rVV10": 0.72, "RPBE": 0.45}, {"member": "H", "note": "In r²SCAN another route's end, with the products placed otherwise, lies 0.54 eV under this one's, so the barrier from there is that much higher.", "r²SCAN": 1.75, "r²SCAN+rVV10": 1.74, "RPBE": 1.48}]}, {"quantity": "the reaction energy, in eV", "methods_and_checks": [{"for": ["Cl", "F"], "about": "Plane-wave PAW DFT, with waves that fade out about a cutoff of 510 eV and end at 561, the one k-point (¼, ¼, ¼) and 0.01 eV of Gaussian smearing. A learned potential proposed each route, and r²SCAN and HSE06 each relaxed its ends and its elastic band, unless a member's note says otherwise. The other hybrids are single points on HSE06's path, and the other functionals on r²SCAN's. Each member has its own lowest route, so the partner atoms can differ, as well as what the series changes. A route has a start and an end. Each is this route's own local minimum, with the reactants or the products side by side, and their lowest form can lie well under it. A site alone was relaxed once from the clean stack's structure, with no search for lower forms. Against 10 measured activation energies of H₂'s reaction with dangling bonds and of the H's loss, with zero-point terms, HSE06 was 0.35 eV off on average (16% of their size). That missed our marks, but beat predicting no change between like cases. The others' mean misses were: HISS 0.36 eV (17%), r²SCAN 0.39 eV (18%). At the Si and Ge of a channel, its barriers counted from H₂ in the gas were on average 0.33 eV too low (21%), and its energies to free an H atom 0.48 eV too high (18%). Some of the measured barriers count from H₂ dissolved in the oxide, which could move that first error by 0.1 eV (6%) either way. Those are all in Si, SiGe, SiC or SiO₂, and no other material's, passivant's or step's energy was checked."}, {"for": ["H"], "about": "Plane-wave PAW DFT, with waves that fade out about a cutoff of 510 eV and end at 561, the one k-point (¼, ¼, ¼) and 0.01 eV of Gaussian smearing. A learned potential proposed each route, and r²SCAN and HSE06 each relaxed its ends and its elastic band, unless a member's note says otherwise. The other hybrids are single points on HSE06's path, and the other functionals on r²SCAN's. Each member has its own lowest route, so the partner atoms can differ, as well as what the series changes. A route has a start and an end. Each is this route's own local minimum, with the reactants or the products side by side, and their lowest form can lie well under it. Against 10 measured activation energies of H₂'s reaction with dangling bonds and of the H's loss, with zero-point terms, HSE06 was 0.35 eV off on average (16% of their size). That missed our marks, but beat predicting no change between like cases. The others' mean misses were: HISS 0.36 eV (17%), r²SCAN 0.39 eV (18%). At the Si and Ge of a channel, its barriers counted from H₂ in the gas were on average 0.33 eV too low (21%), and its energies to free an H atom 0.48 eV too high (18%). Some of the measured barriers count from H₂ dissolved in the oxide, which could move that first error by 0.1 eV (6%) either way. Those are all in Si, SiGe, SiC or SiO₂, and no other material's, passivant's or step's energy was checked."}], "members": [{"member": "Cl", "note": "In HSE06 and r²SCAN the top still has the start's bonds unstretched. They change between other images, where a top of their own wasn't climbed, and could be higher.", "HSE06": 0.0, "HISS": -0.01, "r²SCAN": -0.04, "r²SCAN+rVV10": -0.03, "RPBE": -0.1}, {"member": "F", "note": "In r²SCAN another route's end, with the products placed otherwise, lies 0.07 eV under this one's, so the barrier from there is that much higher.", "HSE06": 1.1, "HISS": 1.07, "r²SCAN": 1.08, "r²SCAN+rVV10": 1.07, "RPBE": 1.32}, {"member": "H", "note": "In r²SCAN another route's end, with the products placed otherwise, lies 0.54 eV under this one's, so the barrier from there is that much higher.", "HSE06": -0.03, "HISS": -0.1, "r²SCAN": -0.09, "r²SCAN+rVV10": -0.09, "RPBE": 0.19}], "agreement": {"margin": 0.05, "all methods": {"on_each_member's_sign": {"agree": 1, "disagree": 1, "too_close_to_tell": 1}, "on_each_pair's_order": {"agree": 2, "disagree": 1}}, "HISS against HSE06": {"on_each_member's_sign": {"agree": 1, "disagree": 0, "too_close_to_tell": 2}, "on_each_pair's_order": {"agree": 2, "disagree": 0, "too_close_to_tell": 1}, "mean_difference": -0.0367, "mean_absolute_difference_as_percent_of_the_mean_size": 9.7, "mean_absolute_difference_in_changes_between_members_as_percent_of_their_mean_size": 5.3}, "r²SCAN against HSE06": {"on_each_member's_sign": {"agree": 1, "disagree": 0, "too_close_to_tell": 2}, "on_each_pair's_order": {"agree": 2, "disagree": 0, "too_close_to_tell": 1}, "mean_difference": -0.04, "mean_absolute_difference_as_percent_of_the_mean_size": 10.6, "mean_absolute_difference_in_changes_between_members_as_percent_of_their_mean_size": 3.5}, "r²SCAN+rVV10 against HSE06": {"on_each_member's_sign": {"agree": 1, "disagree": 0, "too_close_to_tell": 2}, "on_each_pair's_order": {"agree": 2, "disagree": 0, "too_close_to_tell": 1}, "mean_difference": -0.04, "mean_absolute_difference_as_percent_of_the_mean_size": 10.6, "mean_absolute_difference_in_changes_between_members_as_percent_of_their_mean_size": 2.7}, "RPBE against HSE06": {"on_each_member's_sign": {"agree": 1, "disagree": 0, "too_close_to_tell": 2}, "on_each_pair's_order": {"agree": 2, "disagree": 0, "too_close_to_tell": 1}, "mean_difference": 0.113, "mean_absolute_difference_as_percent_of_the_mean_size": 47.8, "mean_absolute_difference_in_changes_between_members_as_percent_of_their_mean_size": 28.3}}}, {"quantity": "the top's height over the separated reactants, with the site neutral, any molecule in the gas and any carrier at the band edge of Si, in eV", "methods_and_checks": [{"for": ["Cl", "F"], "about": "Plane-wave PAW DFT, with waves that fade out about a cutoff of 510 eV and end at 561, the one k-point (¼, ¼, ¼) and 0.01 eV of Gaussian smearing. A learned potential proposed each route, and r²SCAN and HSE06 each relaxed its ends and its elastic band, unless a member's note says otherwise. The other hybrids are single points on HSE06's path, and the other functionals on r²SCAN's. Each member has its own lowest route, so the partner atoms can differ, as well as what the series changes. A route has a start and an end. Each is this route's own local minimum, with the reactants or the products side by side, and their lowest form can lie well under it. A site alone was relaxed once from the clean stack's structure, with no search for lower forms. Against 10 measured activation energies of H₂'s reaction with dangling bonds and of the H's loss, with zero-point terms, HSE06 was 0.35 eV off on average (16% of their size). That missed our marks, but beat predicting no change between like cases. The others' mean misses were: HISS 0.36 eV (17%), r²SCAN 0.39 eV (18%). At the Si and Ge of a channel, its barriers counted from H₂ in the gas were on average 0.33 eV too low (21%), and its energies to free an H atom 0.48 eV too high (18%). Some of the measured barriers count from H₂ dissolved in the oxide, which could move that first error by 0.1 eV (6%) either way. Those are all in Si, SiGe, SiC or SiO₂, and no other material's, passivant's or step's energy was checked."}, {"for": ["H"], "about": "Plane-wave PAW DFT, with waves that fade out about a cutoff of 510 eV and end at 561, the one k-point (¼, ¼, ¼) and 0.01 eV of Gaussian smearing. A learned potential proposed each route, and r²SCAN and HSE06 each relaxed its ends and its elastic band, unless a member's note says otherwise. The other hybrids are single points on HSE06's path, and the other functionals on r²SCAN's. Each member has its own lowest route, so the partner atoms can differ, as well as what the series changes. A route has a start and an end. Each is this route's own local minimum, with the reactants or the products side by side, and their lowest form can lie well under it. Against 10 measured activation energies of H₂'s reaction with dangling bonds and of the H's loss, with zero-point terms, HSE06 was 0.35 eV off on average (16% of their size). That missed our marks, but beat predicting no change between like cases. The others' mean misses were: HISS 0.36 eV (17%), r²SCAN 0.39 eV (18%). At the Si and Ge of a channel, its barriers counted from H₂ in the gas were on average 0.33 eV too low (21%), and its energies to free an H atom 0.48 eV too high (18%). Some of the measured barriers count from H₂ dissolved in the oxide, which could move that first error by 0.1 eV (6%) either way. Those are all in Si, SiGe, SiC or SiO₂, and no other material's, passivant's or step's energy was checked."}], "members": [{"member": "Cl", "note": "In HSE06 and r²SCAN the top still has the start's bonds unstretched. They change between other images, where a top of their own wasn't climbed, and could be higher.", "HSE06": 1.02, "HISS": 1.05, "r²SCAN": 0.82, "r²SCAN+rVV10": 0.61, "RPBE": 1.4}, {"member": "F", "note": "In r²SCAN another route's end, with the products placed otherwise, lies 0.07 eV under this one's, so the barrier from there is that much higher."}, {"member": "H", "note": "In r²SCAN another route's end, with the products placed otherwise, lies 0.54 eV under this one's, so the barrier from there is that much higher.", "HSE06": 1.51, "HISS": 1.6, "r²SCAN": 1.23, "r²SCAN+rVV10": 1.03, "RPBE": 1.86}]}]}